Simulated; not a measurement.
{"property": "formation energy and charge levels of a defect in a 2D semiconductor or insulator", "host": "monolayer PdSe₂ (pentagonal)", "formula": "PdSe2", "defect": "an adatom of Ag", "symbol": "Ag_ad", "series": ["Adatoms on monolayer PdSe₂, with what is put in changing", "Monolayers with Ag as an adatom, with the host changing"], "method": "Plane-wave PAW DFT in our DFT code, on a free-standing monolayer that repeats only in its plane, with no symmetry and no vibrations. r²SCAN+rVV10 made 114 rough relaxations in a cell of 48 sites at one k-point, from different sites, remade bonds, random moves and net spins, and from the lowest neutral shapes among 120 relaxations in a learned potential. The search had no starts from the learned potential PET-MAD. In 3,051 other cases its starts gave a neutral form over 0.1 eV (4% of a typical gap) below the other first starts' in 1.0%, and such a form of another defect in 2.4%. That test covered only neutral states. r²SCAN+rVV10 relaxed the lowest few at each charge in the main cell of 72 sites at Γ, and HSE06, which has no dispersion here, relaxed the lowest few of those, and each charge's shape at the next. r²SCAN+rVV10 also tried HSE06's lowest. rev-vdW-DF2 relaxed only r²SCAN+rVV10's lowest, or failing that HSE06's. Each of these three functionals has its own lattice, which is held. Forces were brought under 0.025 eV/Å. The charges from −2 to +2 were tried. The screened hybrid is a single point on HSE06's structure. It is r²SCAN with a share of exact exchange that follows the sheet's calculated screening, from 7% at short range to 100% at long range. Spin–orbit coupling is only in the values that name it, which are single points with any moment along the normal. Each listed charge's lowest state in the main cell was tested by our DFT code's search for lower electronic states. A charged cell is corrected to a lone defect by our own form of the dielectric-slab correction (after Komsa and others, Phys. Rev. X 4, 031044), with r²SCAN+rVV10's static polarisabilities and the far atoms' potentials.", "lab_check_and_known_error": "This kind missed its lab check for levels, sites and ionisation energies, and passed it for the type of doping. The levels were measured by tunnelling in Mo and W dichalcogenides on substrates, while these sheets are free, and are themselves uncertain by 0.1 to 0.35 eV. With spin–orbit shifts added, HSE06's one-electron levels missed 21 measured depths by 0.30 eV on average (14% of the gap, against a mark of 10%), mostly by being shallower, and ordered 87% of clearly different pairs rightly. Its charge transition levels missed 12 by 0.29 eV (15%), the screened hybrid's by 0.27 (14%), and both ordered only 55% rightly. HSE06 had the measured type of doping in 24 of 26 cases, and the site, shape or spin in 10 of 14, some of them measured on thicker crystals, and two hosts' ionisation energies missed by 3% on average. Before doubtful measurements were set aside those were 25 of 29, 10 of 15 and, for three hosts, 6%. No formation energy was checked against a measurement. In r²SCAN+rVV10, and mostly in Mo and W dichalcogenides, a cell about twice as large moved formation energies and levels by 0.02 eV on average (under 1% of the mean energy or gap), though a shallow carrier's can move by 0.2. In that functional VASP repeated 49 formation energies to 0.02 eV on average (0.7% of their mean size), and 99 levels to under 0.01 eV (0.3% of the gap). In 59 cases from across this kind, a search with three times the starts found an HSE06 state that was over 0.1 eV lower (4% of a typical gap) at 10 of 195 charges, by up to 0.85 eV, though at none in a Mo or W dichalcogenide.", "definitions": "A defect counts as named while its guests stay near their sites and no other atom leaves its own by most of a bond. Other defects of the same atoms, such as swaps, weren't searched in full. Charge transition levels are thermodynamic, between the lowest shapes and spins found at each charge, and include the weakly screened energy of charging a sheet in vacuum. Of the band gaps, only the screened hybrid's and G₀W₀'s have that energy too, so a level just beyond another method's edge (a negative depth) can be inside a free sheet's gap. The screened hybrid's depths can be a few tenths of an eV too large, as its gap is mostly wider than G₀W₀'s and lacks spin–orbit coupling. A substrate or a dielectric would narrow the gap, and make donors and acceptors shallower. A carrier spreads over the cell if its mean weight on the outer half of the atoms is over 60% of that on all. A charge that is only such a carrier isn't counted, and a method that doesn't hold a charge has no value for its levels. A defect that is positive at mid-gap acts as a donor, and one that is negative as an acceptor, while a neutral one may still be a deep trap. There two charges are given where a level lies within 0.1 eV, and a neutral defect's spread carrier counts as given up. The screening length is 2π times the in-plane polarisability. One-electron levels are Kohn–Sham eigenvalues above that method's valence band, aligned by the far atoms with no charge correction. They're among the ten bands on either side of the last filled one, less those that spread over the cell. Without spin or spin–orbit coupling each holds two electrons. HSE06's solid reservoirs have r²SCAN+rVV10's cells, which are scaled to its own minimum unless they hold layers, chains or molecules. In a limit that is rich in one of the host's elements, the monolayer sets the other's, and no further compound is considered. A method in which the monolayer is unstable against its elements has no such limits. Heights count from the bent sheet, and nearest atoms are in Å from the defect's middle, with z along the normal. Moments are Hirshfeld's. A small v is a vacancy.", "notes": ["HSE06 suits metals poorly, so its formation energies that rest on metallic Pd are less sure, though the levels don't rest on that. In HSE06, r²SCAN+rVV10 and rev-vdW-DF2 that metal has a cohesion of about 3.0, 4.4 and 4.0 eV an atom.", "Ag_ad(-1) bends or strains the whole cell, so its energy depends on the cell's size.", "At the charge +2, r²SCAN+rVV10 didn't hold a further hole at the defect.", "In r²SCAN+rVV10 the level to the charge -2 lies well inside the conduction band, and isn't listed."], "host_values": {"lattice_constants_Å": {"HSE06": [5.681, 5.846], "r²SCAN+rVV10": [5.642, 5.846], "rev-vdW-DF2": [5.678, 5.882]}, "bonds_in_HSE06_Å": {"Se–Se": [2.37], "Pd–Se": [2.43, 2.44]}, "band_gap_eV": {"HSE06": 2.21, "screened hybrid": 2.8, "r²SCAN+rVV10": 1.61, "rev-vdW-DF2": 1.39, "r²SCAN+rVV10 with spin–orbit coupling": 1.6, "G₀W₀ from r²SCAN, on HSE06's structure": 2.54}, "valence_band_from_the_vacuum_eV": {"HSE06": -5.97, "screened hybrid": -6.3, "r²SCAN+rVV10": -5.61, "rev-vdW-DF2": -5.6, "r²SCAN+rVV10 with spin–orbit coupling": -5.61}, "static_screening_length_in_r²SCAN+rVV10_Å": 28.5, "formation_energy_eV_per_formula_unit": {"HSE06": -1.3, "r²SCAN+rVV10": -0.51, "rev-vdW-DF2": -0.38}}, "states": [{"charge": 1, "method": "HSE06", "net_spin_μB": 0, "structure": "One Ag lies 1.21 Å beyond the sheet's outer plane of atoms, in a hollow, with 3 Se at 2.77 (×2) and 2.94 Å and 2 Pd at 2.92 Å. The sheet bends by 0.2 Å across the cell.", "Bader_charges_e": ["Ag +0.49"], "charge_correction_eV": 0.73, "nearest_atoms": ["Ag 0.00 0.00 1.77", "Se -1.71 -1.80 0.56", "Se 2.26 1.06 0.54", "Pd 1.69 -1.17 -0.29", "Pd -1.15 1.78 -0.25", "Se -0.55 -0.47 -1.08", "Se -3.35 1.12 0.59"]}, {"charge": 0, "method": "HSE06", "net_spin_μB": 1, "structure": "One Ag lies 0.99 Å beyond the sheet's outer plane of atoms, with 3 Se at 2.59, 2.75 and 2.98 Å and 2 Pd at 2.82 and 2.89 Å. Of the host's atoms, these have drawn apart: Se–Se from 2.37 to 3.16 Å. The sheet bends by 0.3 Å across the cell.", "largest_moments_μB": ["Se 0.46", "Se 0.39"], "Bader_charges_e": ["Ag +0.40"], "nearest_atoms": ["Ag 0.00 0.00 1.68", "Se 1.78 -1.84 1.29", "Se 0.32 -0.29 -1.04", "Pd -1.88 -0.99 -0.18", "Pd 0.93 1.95 -0.26", "Se -2.46 1.25 0.55", "Se 3.08 1.24 0.67"], "next_states_found": [{"higher_by_eV": {"HSE06": 0.24}, "net_spin_μB": 1, "structure": "One Ag lies 1.39 Å beyond the sheet's outer plane of atoms, in a hollow, with 3 Se at 2.87, 2.90 and 3.13 Å and 2 Pd at 2.90 and 3.08 Å."}, {"higher_by_eV": {"HSE06": 0.34}, "net_spin_μB": 1, "structure": "One Se lies 0.95 Å outwards and 0.57 Å sideways from a site of Se, with 1 Ag at 2.41 Å and 2 Pd at 2.49 and 2.51 Å. One Se lies 0.96 Å outwards and 0.59 Å sideways from a site of Se, with 1 Ag at 2.41 Å and 2 Pd at 2.49 and 2.51 Å. One Ag lies 0.73 Å inwards and 0.93 Å sideways from a site of Se, with 4 Se at 2.41 (×2) and 3.04 (×2) Å and 4 Pd at 2.90 (×2) and 3.02 (×2) Å. Those two sites are 2.38 Å apart. The sheet bends by 0.7 Å across the cell."}]}, {"charge": -1, "method": "HSE06", "net_spin_μB": 0, "structure": "One Se lies 0.98 Å outwards and 0.56 Å sideways from a site of Se, with 1 Ag at 2.42 Å and 2 Pd at 2.51 and 2.54 Å. One Se lies 0.98 Å outwards and 0.56 Å sideways from a site of Se, with 1 Ag at 2.42 Å and 2 Pd at 2.50 and 2.54 Å. One Ag lies 0.73 Å inwards and 0.93 Å sideways from a site of Se, with 4 Se at 2.42 (×2), 2.99 and 3.01 Å and 4 Pd at 2.92 (×2) and 3.04 (×2) Å. Those two sites are 2.37 Å apart. The sheet bends by 0.7 Å across the cell.", "Bader_charges_e": ["Se -0.38", "Se -0.38", "Ag +0.24"], "charge_correction_eV": 0.71, "nearest_atoms": ["Se 1.11 -0.97 1.94", "Se -1.11 0.97 -1.91", "Ag 0.00 0.01 0.01", "Pd 0.15 -2.96 0.67", "Pd -0.15 2.96 -0.65", "Pd -2.89 0.07 -0.41", "Pd 2.90 -0.07 0.43", "Se 1.96 2.20 0.57", "Se -1.96 -2.20 -0.55", "Se -2.33 3.75 -1.32", "Se 2.33 -3.76 1.33", "Se 3.44 -2.33 -0.20", "Se -3.45 2.32 0.21"], "next_states_found": [{"higher_by_eV": {"HSE06": 0.04}, "net_spin_μB": 0, "structure": "One Se lies 0.98 Å outwards and 0.62 Å sideways from a site of Se, with 2 Pd at 2.46 and 2.49 Å and 1 Ag at 2.49 Å. From it, that site's other neighbours are 1 Se at 4.17 Å. One Ag lies 0.70 Å beyond the sheet's outer plane of atoms, in line with a site of Se on the sheet's far side along the normal, with 3 Se at 2.49, 2.68 and 3.11 Å and 2 Pd at 2.79 and 2.89 Å. The sheet bends by 0.5 Å across the cell."}]}], "lowest_neutral_shapes_of_the_search": [{"method": "r²SCAN+rVV10, roughly, in the small cell", "above_the_lowest_eV": 0.0, "net_spin_μB": 1, "structure": "One Ag lies 0.86 Å beyond the sheet's outer plane of atoms, with 3 Se at 2.54, 2.72 and 2.92 Å and 2 Pd at 2.77 and 2.82 Å. Of the host's atoms, these have drawn apart: Se–Se from 2.39 to 3.31 Å. The sheet bends by 0.3 Å across the cell."}, {"method": "r²SCAN+rVV10, roughly, in the small cell", "above_the_lowest_eV": 0.15, "net_spin_μB": 1, "structure": "One Se lies 0.98 Å outwards and 0.56 Å sideways from a site of Se, with 1 Ag at 2.42 Å and 2 Pd at 2.51 Å. One Se lies 0.98 Å outwards and 0.57 Å sideways from a site of Se, with 1 Ag at 2.42 Å and 2 Pd at 2.51 Å. One Ag lies 0.77 Å inwards and 0.91 Å sideways from a site of Se, with 4 Se at 2.42 (×2) and 3.01 (×2) Å and 4 Pd at 2.85 (×2) and 3.02 (×2) Å. Those two sites are 2.39 Å apart. The sheet bends by 0.5 Å across the cell."}, {"method": "r²SCAN+rVV10, roughly, in the small cell", "above_the_lowest_eV": 0.27, "net_spin_μB": 1, "structure": "One Ag lies 1.24 Å beyond the sheet's outer plane of atoms, in a hollow, with 3 Se at 2.78, 2.80 and 3.04 Å and 2 Pd at 2.82 and 2.97 Å. The sheet bends by 0.1 Å across the cell."}, {"method": "r²SCAN+rVV10, roughly, in the small cell", "above_the_lowest_eV": 0.31, "net_spin_μB": 1, "structure": "One Se lies 1.80 Å inwards and 0.30 Å sideways from a site of Se, with 2 Pd at 2.42 Å and 1 Se at 2.42 Å. One Ag lies 0.66 Å beyond the sheet's outer plane of atoms, with 3 Se at 2.51 and 2.77 (×2) Å and 2 Pd at 2.77 Å. Of the host's atoms, these have drawn apart: Se–Se from 2.39 to 3.41 Å. The sheet bends by 0.6 Å across the cell."}], "run_times": ["r²SCAN+rVV10 single point in our DFT code (48 atoms): 26 s on 4 vCPUs (AMD EPYC).", "r²SCAN+rVV10 rough relaxations of the search, up to eight in turn, in our DFT code, 21 runs (49 atoms): 153 to 3,963 s each on 4 vCPUs (AMD EPYC 9755).", "relaxations with a learned potential, and not DFT (49 atoms): 4 s on one shared H100.", "r²SCAN+rVV10 single point in our DFT code, 5 runs (72 to 73 atoms): 30 to 138 s each on 16 vCPUs (AMD EPYC, AMD EPYC 9755).", "r²SCAN+rVV10 relaxation in our DFT code, 12 runs (73 atoms): 78 to 507 s each on 16 vCPUs (AMD EPYC 9755, Intel Xeon 6975P-C).", "HSE06 single point in our DFT code (72 atoms): 16 s on one H200.", "HSE06 relaxation in our DFT code, 8 runs (73 atoms): 14 to 23 s each on one H100.", "HSE06 search for a lower electronic state in our DFT code, 4 runs (73 atoms): 36 to 42 s each on one H100.", "r²SCAN+rVV10 search for a lower electronic state in our DFT code, 4 runs (73 atoms): 268 to 329 s each on 16 vCPUs (AMD EPYC 9755).", "screened hybrid single point in our DFT code (72 atoms): 26 s on one H200.", "screened hybrid single point with a search for a lower electronic state in our DFT code, 3 runs (73 atoms): 37 to 66 s each on one H100.", "rev-vdW-DF2 single point in our DFT code (72 atoms): 23 s on 16 vCPUs (AMD EPYC).", "rev-vdW-DF2 relaxation with a search for a lower electronic state in our DFT code, 3 runs (73 atoms): 106 to 278 s each on 16 vCPUs (AMD EPYC 9755).", "r²SCAN+rVV10 spin–orbit single point in our DFT code (72 atoms): 11 s on one H200.", "r²SCAN+rVV10 spin–orbit single point with a search for a lower electronic state in our DFT code, 3 runs (73 atoms): 20 to 26 s each on one H100."]}